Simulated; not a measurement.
{"formula": "La5NiFe4O15", "space_group": "C2/m", "property": "relaxed structure and formation energy", "method": {"name": "r²SCAN+U (U = 2.4 eV on Ni and 2.5 eV on Fe)", "program": "dft", "known_error": "On oxides and halides with a U in our tests, it missed measured formation enthalpies by 0.03 eV per atom and volumes by 1% on average. Its competing phases and elements may have used any of our builds. Put on one zero, their energies agreed within 0.13 meV per atom in nine of ten, but about one magnetic run in fifty ended in another state."}, "notes": ["A learned potential took the relaxation's first steps, and DFT finished it. No distortion of lower symmetry was looked for, except any that an order of spins or orbitals brings, so the crystal may be unstable against one.", "The hull is built from a list of measured and predicted phases of these elements, in the same method. Most of those were relaxed by a learned potential and then loosely by DFT, which in a few left the potential's cell as it was.", "The energies of the metals with a U, and of O₂, F₂ and Cl₂, each have a shift that is fitted to measured formation enthalpies.", "A label such as La1 counts that element's sites, in the structure's order.", "The formation energy is relative to double hcp La, Ni's fitted energy, Fe's fitted energy and O₂'s fitted energy.", "r²SCAN+U can choose the wrong magnetic order, or give one to a crystal that really has none."], "caution": "Some of these results are doubtful; see the notes after them.", "values": {"formation_energy_eV_per_atom": -2.764, "energy_above_hull_meV_per_atom": 10, "band_gap_eV": 0.0, "states_at_fermi_level_per_eV_per_atom": 0.03, "unenhanced_sommerfeld_coefficient_mJ_per_K2_per_mol_of_atoms": 0.08, "density_g_per_cm3": 6.72, "volume_Å3_per_atom": 12.02, "magnetic_order": "ferrimagnetic", "kind_of_order_is_decided_in_this_method": false, "net_moment_μB_per_formula_unit": 1.0, "dimensions_of_bonding": 3, "is_polar": false, "nearest_neighbours_Å": {"Fe–O": 1.92, "Ni–O": 1.97, "La–O": 2.37}, "neighbours": {"La1": "12 O at 2.37 to 3.13 Å [distorted LaO₁₂ cuboctahedron]", "La2, La3, La4 and La5": "11 O at 2.38 to 3.08 Å [more O from 3.12 Å]", "Ni": "6 O at 1.97 to 2.04 Å [NiO₆ octahedron]", "Fe1": "6 O (2 at 1.92 and 4 at 1.93 Å) [FeO₆ octahedron]", "Fe2, Fe3, Fe4 and Fe5": "6 O at 1.99 to 2.02 Å [FeO₆ octahedron, angles 87 to 93°]", "O1, O3 and O4": "2 Fe at 2.01 to 2.02 Å (153 to 154° apart) and 3 La (1 at 2.37 to 2.38 and 2 at 2.80 Å)", "O2 and O5": "1 Fe at 1.92 to 2.01 Å, 1 Ni at 1.99 to 2.04 Å (Fe–O–Ni 156 to 157°) and 3 La (1 at 2.39 to 2.43 and 2 at 2.79 to 2.80 Å)", "O6, O8 and O10": "2 Fe at 1.99 to 2.00 Å (159 to 160° apart) and 4 La (2 at 2.51 to 2.53 and 2 at 3.03 to 3.08 Å)", "O7 and O9": "1 Fe at 1.93 to 1.99 Å, 1 Ni at 1.97 to 2.03 Å (Fe–O–Ni 160 to 163°) and 4 La (2 at 2.47 to 2.55 and 2 at 2.99 to 3.05 Å)"}, "shortest_distances_of_other_pairs_Å": {"La–Fe": 3.32, "La–Ni": 3.35, "La–La": 3.84, "Ni–Fe": 3.88, "Fe–Fe": 3.91}, "lowest_mixture_of_other_formulas": [{"formula": "LaFeO3", "space_group": "Pnma", "share_of_atoms": 0.8, "formation_energy_eV_per_atom": -2.848, "structure_is_from": "the Materials Project"}, {"formula": "LaNiO3", "space_group": "R-3c", "share_of_atoms": 0.2, "formation_energy_eV_per_atom": -2.478, "structure_is_from": "the Materials Project"}], "energy_above_that_mixture_meV_per_atom": 10}, "structure": {"cell": {"a": 9.605, "b": 5.512, "c": 22.9, "beta": 97.54}, "sites": [["La", "4i", 0.0459, 0, 0.1473], ["La", "4i", 0.153, 0, 0.4517], ["La", "4i", 0.2485, 0, 0.7517], ["La", "4i", 0.3527, 0, 0.0522], ["La", "4i", 0.4471, 0, 0.3473], ["Ni", "4i", 0.2982, 0, 0.9012], ["Fe", "2a", 0, 0, 0], ["Fe", "2d", 0, 0.5, 0.5], ["Fe", "4i", 0.1001, 0, 0.2992], ["Fe", "4i", 0.2001, 0, 0.601], ["Fe", "4i", 0.3989, 0, 0.1984], ["O", "4i", 0.0159, 0, 0.634], ["O", "4i", 0.1733, 0, 0.9668], ["O", "4i", 0.2164, 0, 0.2321], ["O", "4i", 0.3831, 0, 0.567], ["O", "4i", 0.42, 0, 0.837], ["O", "8j", 0.0267, 0.2501, 0.7426], ["O", "8j", 0.0746, 0.2456, 0.0553], ["O", "8j", 0.1272, 0.2498, 0.5413], ["O", "8j", 0.1736, 0.2493, 0.8606], ["O", "8j", 0.2276, 0.2508, 0.3395]], "relaxed_in": "r²SCAN+U (U = 2.4 eV on Ni and 2.5 eV on Fe)", "before_relaxation": {"source": "a calculated one from the Materials Project", "space_group": "C2/m", "cell": {"a": 9.732, "b": 5.554, "c": 23.182, "beta": 97.95}, "sites": [["La", "4i", 0.0458, 0, 0.145], ["La", "4i", 0.1544, 0, 0.4518], ["La", "4i", 0.2468, 0, 0.7514], ["La", "4i", 0.3528, 0, 0.0513], ["La", "4i", 0.4451, 0, 0.3467], ["Ni", "4i", 0.2998, 0, 0.9003], ["Fe", "2a", 0, 0, 0], ["Fe", "2d", 0, 0.5, 0.5], ["Fe", "4i", 0.0997, 0, 0.2991], ["Fe", "4i", 0.2004, 0, 0.6008], ["Fe", "4i", 0.3999, 0, 0.1987], ["O", "4i", 0.0139, 0, 0.6321], ["O", "4i", 0.18, 0, 0.9679], ["O", "4i", 0.2134, 0, 0.2318], ["O", "4i", 0.3868, 0, 0.5683], ["O", "4i", 0.4181, 0, 0.8322], ["O", "8j", 0.0303, 0.2511, 0.7399], ["O", "8j", 0.0702, 0.2497, 0.0585], ["O", "8j", 0.1306, 0.2492, 0.5398], ["O", "8j", 0.1699, 0.25, 0.859], ["O", "8j", 0.2297, 0.2497, 0.3397]]}}, "notes_on_the_results": {"notes": ["The states at the Fermi level are averaged over about 0.1 eV. Its bands overlap so little that this average may be what gives it most of them, so they and the Sommerfeld coefficient are only rough.", "Through its 11 to 12 O, each La shares faces with 4 to 6 La, 0 to 3 Ni and 3 to 6 Fe, edges with 0 to 2 La, 0 to 1 Ni and 0 to 2 Fe, and corners with 10 to 11 La. Through its 6 O, Ni shares faces with 7 La, an edge with 1 La, and corners with 6 Fe. Through its 6 O, Fe1 shares faces with 8 La, and corners with 6 Ni. Through their 6 O, Fe2 to Fe4 each share faces with 6 La, edges with 2 La, and corners with 6 Fe (Fe–O–Fe 153 to 160°). Through its 6 O, Fe5 shares faces with 6 La, edges with 2 La, and corners with 3 Ni and 3 Fe (Fe–O–Fe 153 to 160°).", "The magnetic order is undecided, since the lowest states are too close to rank with confidence.", "Occupations of the d shells' natural orbitals, out of 1 for each spin, with U = 2.5 eV on Fe and 2.4 eV on Ni: Ni, majority 1.00 × 3, 0.93, 0.92 and minority 0.99 × 3, 0.21, 0.20; Fe1, majority 1.00 × 3, 0.86, 0.85 and minority 0.33, 0.32, 0.16 × 2, 0.15; Fe2, majority 1.00 × 3, 0.99, 0.98 and minority 0.28 × 2, 0.10, 0.09 × 2; Fe3, majority 1.00 × 3, 0.99, 0.98 and minority 0.28 × 2, 0.10, 0.09 × 2. Other sites are left out.", "The electrons with a U may settle in several states, and this is the lowest that a search found in this cell.", "It has no gap, as the valence and conduction bands overlap, by at least 0.11 eV.", "The crystal comes out as a metal with its U, which suits insulators: a U favours moments, and an order of charges or orbitals that would open a gap can be missed."]}, "run_times": {"relaxation_and_ground_state": ["The learned potential PET-OMat, first guess at the structure, which DFT may not use (50 atoms): 8 s on 4 vCPUs (Intel Xeon).", "r²SCAN+U single point, 94 runs (spin-polarised): from 10 s (50 atoms, 12 k-points, light settings) to 4.7 min (50 atoms, 162 k-points) on 16 vCPUs, summing to 1.9 h.", "r²SCAN+U search for the lowest filling of the orbitals, 2 runs (50 atoms, 9 k-points, spin-polarised, light settings): 36 s to 2.7 min each on 16 vCPUs (Intel Xeon).", "r²SCAN+U relaxation, 7 runs (50 atoms, 80 k-points, spin-polarised): from 2.2 min (8 steps) to 8.6 min (9 steps) on 16 vCPUs (Intel Xeon), summing to 30 min.", "r²SCAN+U single point (50 atoms, 48 k-points, light settings): 2.4 min on 16 vCPUs (Intel Xeon).", "r²SCAN+U single point with band energies, 2 runs (50 atoms, 162 k-points, spin-polarised): 1.7 min (bands at 10 k-points) and 4.8 min (bands at 112 k-points) on 16 vCPUs (Intel Xeon).", "Together these used 42 vCPU-hours."]}}